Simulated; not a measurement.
{"what": "The least recoil energy that knocks O off a surface, as in sputtering and in the ion step of plasma atomic layer etching", "surface": "a monolayer of MoS₂, then modified (S replaced by O: 1 in the cell, or 0.7 per nm²)", "kick": "It's given to the O atom, along the outward normal.", "series": "Other records change the material, its ending, the modifier, its coverage, the kicked atoms or the angle.", "method": "Born–Oppenheimer molecular dynamics in plane-wave PAW DFT, with r²SCAN in VASP, a cutoff of 400 eV and no dipole correction. It has Γ alone, Gaussian smearing of 0.08 eV, whose free energy it follows, and the PAW files Mo, O and S.", "search": "The kicked atoms are given one common velocity, and the rest start still, at 0 K. Velocity Verlet moves them on VASP's forces, with no thermostat and a time step that keeps each move under about 0.1 Å. As bonds stretch, the electrons are solved again from spin-polarised starts, and a lower state is taken. A trial near the threshold then goes back to about where that state became the lower. The energy that it still gains is added to the outward motion of the kicked atoms and their ligands. A trial ends once the leading atom has turned back, or has come clear, with whatever it carries, by 2.5 Å more than the covalent radii's sum and at least 4 Å, or by 0.8 Å less once it's over the whole slab and pulled by under 0.2 eV/Å. One that does neither in 1.6 ps or 700 steps, or that nears the slab's next image, counts as not leaving. One that is clear counts as leaving if it has energy to spare. That is its kinetic energy along the normal, less the binding that remains and the numerical drift of the total energy, of which a hot molecule, or one with atoms that weren't kicked, is charged only its rise's share. The binding comes from the slab and the fragment calculated apart, each neutral and as it stands. Kicks are tried until one that takes it off and one that doesn't lie within 6%. That assumes that a stronger kick never does less, which can fail where the atom runs into others or can take them with it. Where that seemed likely, a weaker kick was tried too.", "limits": "This is one site and one direction, and counts only the first flight. What leaves is taken to be neutral, and the electrons stay in their lowest state that was found. Their total spin is free to change, which a real flight may be too quick for, and would then cost more. There are no vibrations, which would spread the threshold, and no spin–orbit coupling, which would lower it for a heavy open-shell atom. It isn't the ion energy at which sputtering begins, since an ion passes on only part of its energy, and that has to be turned outwards.", "check_against_measurements": "Three thresholds in r²SCAN were checked against electron-beam damage. A threshold's largest part is the energy to free an atom, which was checked by 24 elements' cohesive energies, without zero-point or spin–orbit terms. In r²SCAN those are a mean of 0.36 eV (6%) off, and the differences between elements 0.51 eV (25%), of which 94% have the right sign. The three thresholds meet the marks that were set beforehand, and those differences miss theirs, of 20%. Neither check has a surface of this sort, so it's unchecked.", "slab": "Mo₁₆OS₃₁, over 140 Å². The sheet has the bulk crystal's lattice, and hangs free. The modified layer is the lowest, in r²SCAN+rVV10 in our DFT code, of those that learned potentials proposed after 9,040 trial structures. A plasma leaves a layer that is less ordered, and often thicker. Its lattice is r²SCAN+rVV10's, from our DFT code. Its free atoms were relaxed in r²SCAN in VASP, to a largest force of 0.04 eV/Å.", "threshold_in_r²SCAN": {"eV": 7.27, "between_eV": [7.077, 7.466], "found": "as the middle of those two kicks, to within 2.7%", "the_O_leaves_just_above_it_as": "O", "ratio_to_the_frozen_removal_energy": 1.04}, "the_kicked_atoms": {"about": "In r²SCAN, before the kick. Bonds are judged by distance, up to 1.25 times the covalent radii's sum, but none is counted between a compound's cations, and only one for an H on a non-metal. Bader's charges scatter by about 0.1 e between like atoms.", "kicked_mass_Da": 16.0, "depth_of_the_O_under_the_highest_atom_Å": 0.54, "bonds_to_the_rest_Å": {"O–Mo": [2.07, 2.07, 2.07]}, "Bader_charges_e": {"the_kicked_O": -0.94, "mean_of_the_atoms_that_hold_it": {"Mo": 1.25}}, "the_slab's_gap_on_these_k_points_eV": 2.17}, "frozen_removal_energy": {"about": "The energy to take the kicked atoms far away with every atom frozen, theirs and the slab's, as single points on the r²SCAN structure. The slab and the free atoms are each neutral, and each the lowest that a few starting spins led to. The other methods start from r²SCAN's electronic states, and only rVV10 has long-range dispersion. Nothing relaxes, so it's more than a desorption energy.", "eV": {"r²SCAN": 7.03, "r²SCAN+rVV10": 7.15, "PBEsol": 7.63, "RPBE": 6.49, "HSE06": 6.64}, "the_methods": "agree that it costs energy", "spread_eV": 1.14, "spread_%_of_r²SCAN's": 16.2, "moments_in_r²SCAN_μB": {"free O": 2, "the slab that is left": 0.0}}, "trials_in_r²SCAN": [{"kick_eV": 6.708, "outcome": "the O turned back", "after_fs": 83, "steps_calculated": 42, "highest_rise_Å": 1.86, "gained_by_changes_of_spin_state_eV": 0.05, "drift_of_the_total_energy_%_of_the_kick": 0.5}, {"kick_eV": 7.077, "outcome": "the O turned back", "after_fs": 135, "steps_calculated": 56, "highest_rise_Å": 2.44, "gained_by_changes_of_spin_state_eV": 0.36, "drift_of_the_total_energy_%_of_the_kick": 0.4}, {"kick_eV": 7.466, "outcome": "O leaves", "after_fs": 87, "steps_calculated": 41, "highest_rise_Å": 3.1, "kinetic_energy_along_the_normal_eV": 0.3, "binding_that_remains_eV": 0.11, "spare_eV": 0.13, "gained_by_changes_of_spin_state_eV": 0.39, "drift_of_the_total_energy_%_of_the_kick": 0.8}, {"kick_eV": 7.756, "outcome": "O leaves", "after_fs": 64, "steps_calculated": 35, "highest_rise_Å": 2.9, "kinetic_energy_along_the_normal_eV": 0.67, "binding_that_remains_eV": 0.14, "spare_eV": 0.48, "gained_by_changes_of_spin_state_eV": 0.32, "drift_of_the_total_energy_%_of_the_kick": 0.6}, {"kick_eV": 8.058, "outcome": "O leaves", "after_fs": 64, "steps_calculated": 35, "highest_rise_Å": 2.88, "drift_of_the_total_energy_%_of_the_kick": -4.1}, {"kick_eV": 8.697, "outcome": "O leaves", "after_fs": 51, "steps_calculated": 36, "highest_rise_Å": 3.02, "kinetic_energy_along_the_normal_eV": 1.63, "binding_that_remains_eV": 0.11, "spare_eV": 1.48, "gained_by_changes_of_spin_state_eV": 0.36, "drift_of_the_total_energy_%_of_the_kick": 0.4}, {"kick_eV": 10.13, "outcome": "O leaves", "after_fs": 35, "steps_calculated": 30, "highest_rise_Å": 2.67, "kinetic_energy_along_the_normal_eV": 3.2, "binding_that_remains_eV": 0.18, "spare_eV": 2.96, "gained_by_changes_of_spin_state_eV": 0.44, "drift_of_the_total_energy_%_of_the_kick": 0.6}], "least_energy_of_a_particle_that_could_give_the_kick": {"about": "By the kinematics of one elastic head-on collision, from the r²SCAN threshold. They hold only for one direct hit from behind the atom, as by an electron that has crossed a thin foil, and aren't thresholds for a plasma's ions.", "an_ion_eV": {"He": 11.4, "Ne": 7.37, "Ar": 8.9, "Kr": 13.5, "Xe": 18.8}, "an_electron_keV": 50.5}, "tests_of_the_method": {"The frozen removal energy in r²SCAN on a shifted 2×2 mesh": {"eV": 6.95, "difference_eV": -0.07, "difference_%": -1.0}}, "structure": {"about": "In Å, with atoms counted from 0.", "cell": [[12.693, 0.0, 0.0], [-6.346, 10.992, 0.0], [0.0, 0.0, 17.1]], "symbols": ["S", "S", "S", "S", "S", "S", "S", "S", "S", "S", "S", "S", "S", "S", "S", "S", "Mo", "Mo", "Mo", "Mo", "Mo", "Mo", "Mo", "Mo", "Mo", "Mo", "Mo", "Mo", "Mo", "Mo", "Mo", "Mo", "S", "S", "S", "S", "S", "S", "S", "S", "S", "S", "S", "S", "S", "S", "S", "O"], "positions": [[1.587, 0.917, 1.861], [-0.01, 3.658, 2.002], [-1.595, 6.409, 2.03], [-3.185, 9.157, 2.002], [4.758, 0.93, 2.002], [3.184, 3.657, 2.002], [1.587, 6.409, 2.017], [-0.004, 9.164, 2.017], [7.933, 0.927, 2.03], [6.348, 3.667, 2.031], [4.769, 6.409, 2.03], [3.178, 9.164, 2.017], [11.108, 0.931, 2.002], [9.519, 3.667, 2.031], [7.933, 6.413, 2.031], [6.359, 9.157, 2.002], [0.063, 1.798, 3.511], [-1.582, 4.569, 3.584], [-3.182, 7.34, 3.584], [-4.76, 10.15, 3.511], [3.111, 1.798, 3.511], [1.587, 4.562, 3.56], [-0.004, 7.328, 3.575], [-1.604, 10.088, 3.561], [6.333, 1.836, 3.584], [4.755, 4.569, 3.584], [3.177, 7.328, 3.575], [1.587, 10.082, 3.575], [9.533, 1.836, 3.584], [7.933, 4.582, 3.591], [6.355, 7.34, 3.584], [4.777, 10.088, 3.561], [0.031, 3.601, 5.114], [-1.586, 6.414, 5.137], [-3.214, 9.22, 5.114], [4.689, 0.923, 5.114], [3.143, 3.601, 5.114], [1.587, 6.397, 5.122], [-0.014, 9.17, 5.123], [7.933, 0.917, 5.137], [6.338, 3.661, 5.145], [4.759, 6.414, 5.137], [3.188, 9.17, 5.123], [11.177, 0.924, 5.114], [9.528, 3.661, 5.145], [7.933, 6.423, 5.145], [6.387, 9.22, 5.114], [1.587, 0.917, 4.603]], "held_atoms": [], "kicked_atoms": [47], "direction_of_the_kick": [0, 0, 1], "moves_of_over_0.2_Å_by_the_end_of_the_trial_at_7.466_eV": {"S 0": [0.0, 0.0, 0.25], "O 47": [-0.01, 0.01, 3.1]}}, "run_times": ["r²SCAN relaxation in VASP (48 atoms): 504 s on 16 vCPUs (Intel Xeon).", "single point in VASP (r²SCAN), 9 runs (47 to 48 atoms): 93 to 450 s each on 16 vCPUs (AMD EPYC).", "single points of a free atom or molecule in VASP, in several spin states (r²SCAN) (1 atoms): 37 s on 16 vCPUs (AMD EPYC).", "a leg of a r²SCAN trajectory in VASP, 10 runs (48 atoms): 386 to 4,696 s each on 16 vCPUs (AMD EPYC, Intel Xeon).", "single points in VASP (r²SCAN, r²SCAN+rVV10, PBEsol, RPBE), 2 runs (47 to 48 atoms): 86 to 177 s each on 16 vCPUs (AMD EPYC).", "single points of a free atom or molecule in VASP, in several spin states (r²SCAN, r²SCAN+rVV10, PBEsol, RPBE) (1 atoms): 45 s on 16 vCPUs (AMD EPYC).", "r²SCAN single point in VASP, with Bader's charges by critic2 (48 atoms): 88 s on 16 vCPUs (AMD EPYC).", "single points in VASP (r²SCAN, HSE06), 2 runs (47 to 48 atoms): 218 to 284 s each on 16 vCPUs (AMD EPYC, Intel Xeon).", "single points of a free atom or molecule in VASP, in several spin states (r²SCAN, HSE06) (1 atoms): 55 s on 16 vCPUs (AMD EPYC)."]}